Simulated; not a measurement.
{"formula": "C7H6N6O6", "space_group": "P-1", "property": "band gap under pressure", "method": {"name": "r²SCAN+rVV10, from cells of slightly less and more volume with the shape and atoms relaxed, at 0 K", "program": "dft", "known_error": "In our tests of r²SCAN on nine mostly stiff crystals without moments, the gap's dE/d ln V was on average 1.0 eV from the measured one and its dE/dP 7 meV per GPa, though a soft crystal's error per GPa can be many times that."}, "notes": ["Its molecules, chains or layers are only weakly bound to one another, so the modulus, and any slope per GPa, is rough."], "caution": "Some of these results are doubtful; see the notes after them.", "structure": {"cell": {"a": 7.445, "b": 7.6, "c": 8.922, "alpha": 104.16, "beta": 94.47, "gamma": 100.8}, "sites": [["C", "2i", 0.0596, 0.2523, 0.0953], ["C", "2i", 0.0576, 0.7208, 0.2099], ["C", "2i", 0.12, 0.8303, 0.9739], ["C", "2i", 0.127, 0.3548, 0.8705], ["C", "2i", 0.1768, 0.8109, 0.1182], ["C", "2i", 0.1837, 0.3483, 0.0184], ["C", "2i", 0.2361, 0.798, 0.4573], ["H", "2i", 0.1785, 0.0467, 0.4466], ["H", "2i", 0.2176, 0.9003, 0.9123], ["H", "2i", 0.3238, 0.4105, 0.0732], ["H", "2i", 0.3097, 0.5753, 0.5109], ["H", "2i", 0.3535, 0.0613, 0.5891], ["H", "2i", 0.4194, 0.7877, 0.637], ["O", "2i", 0.0143, 0.1333, 0.3048], ["O", "2i", 0.2659, 0.3739, 0.6517], ["O", "2i", 0.272, 0.3274, 0.3128], ["O", "2i", 0.3786, 0.5816, 0.8685], ["O", "2i", 0.4524, 0.7779, 0.2303], ["O", "2i", 0.449, 0.0245, 0.1499], ["N", "2i", 0.1016, 0.6934, 0.3462], ["N", "2i", 0.1192, 0.2382, 0.2472], ["N", "2i", 0.2662, 0.4429, 0.7905], ["N", "2i", 0.2725, 0.9842, 0.4893], ["N", "2i", 0.3287, 0.7152, 0.5421], ["N", "2i", 0.372, 0.876, 0.1705]], "relaxed_in": "r²SCAN+rVV10", "starting_structure": "a measured one from the Crystallography Open Database"}, "values": {"gap_slope_with_pressure_meV_per_GPa": -56.1, "gap_slope_with_log_volume_eV": 1.03, "least_direct_gap_slope_with_log_volume_eV": 0.89, "hydrostatic_bulk_modulus_GPa": 18.4}, "ground_state": {"method": "r²SCAN+rVV10", "program": "dft", "energy_above_hull_meV_per_atom": 537, "band_gap_eV": 1.9, "magnetic_order": "none"}, "notes_on_the_results": {"notes": ["With 2% less and more volume (steps of 0.02 in ln V), and the shape and atoms relaxed, the pressure changes by +0.40 and −0.33 GPa, which is a bulk modulus of 18.4 GPa. Each 1% of volume changes a by 0.55%, b by 0.30% and c by 0.23%, and the angles too.", "The r²SCAN+rVV10 gap changes by −21 meV when squeezed and by +20 meV when stretched, so dE/d ln V is 1.03 eV and dE/dP is −56.1 meV per GPa.", "The least direct gap changes by −18 meV when squeezed and by +18 meV when stretched, so its dE/d ln V is 0.89 eV and its dE/dP is −48.4 meV per GPa.", "A slope of under 1 eV in the volume is within the method's error, so even its sign is unsure.", "The remaining notes are on the crystal's structure and ground state.", "In our tests on crystals of molecules, so narrow a gap in r²SCAN+rVV10 was typically 25 to 40% narrower than HSE06's, which may itself be too narrow."]}, "run_times": {"this_property": ["r²SCAN+rVV10 relaxation in a fixed cell, 11 runs (50 atoms, 96 k-points): from 52 s (6 steps) to 3.4 min (10 steps) on 16 vCPUs (Intel Xeon), summing to 21 min.", "r²SCAN+rVV10 single point with band energies, 3 runs (50 atoms, 18 k-points, bands at 54 k-points): 20 to 35 s each on 16 vCPUs (Intel Xeon), summing to 81 s.", "Together these used 6.0 vCPU-hours."]}}